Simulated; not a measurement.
{"material": "amorphous TaYO₄ on GaN", "family": "amorphous insulators on GaN and silicon carbide", "design": {"channel": "GaN", "host": "Y", "guest": "Ta", "share": 0.5, "nitrogen": 0}, "what": "one cell of amorphous TaYO₄", "formula": "Ta16Y16O64", "method": "Quenched from the melt with the learned potential PET-MAD, which also gave the vibrations, and relaxed with its cell in r²SCAN (our DFT code). The gap with vibrations is from one snapshot, so its difference from the gap at rest is noisy. A gap is at Γ. It passes over one filled level for every 20 anions, and up to as many empty ones that are spread over fewer than ten atoms. The optical permittivity is from r²SCAN in VASP.", "check_against_measurements": {"summary": "Barriers for holes were compared with 18 photoemission values from three groups, mostly of simple oxides on GaN. A change of insulator within one group's values was 0.63 eV off, against 1.03 eV for predicting no change, but among the metal oxides alone it was hardly better than predicting no change. Barriers for electrons failed the same check (1.6 eV off, no better than no change), and oxynitrides, the interface's own dipole and the other properties are unchecked.", "properties": {"barrier for holes": {"bar": "missed, with an error in a change of 0.63 eV, where 0.5 was allowed and predicting no change gives 1.03", "least_change_taken_as_resolved": "0.65 eV"}}, "failed": {"barrier for electrons": "an error in a change of 1.63 eV, against a bar of 0.50 and 1.60 for predicting no change"}}, "known_limit": "Against 12 measured cases on GaN and SiC, ten of this method's conduction edges were within about 0.8 eV, as often high as low. MgO's was about 3 eV too low, and that of an oxide of Al and Ti 1.5 eV too high. So a change in the barrier for electrons between insulators was no better than predicting none.", "caveats": ["By our own rule, a cell is partly crystallised if its cations' strongest Bragg peak is over half a perfect crystal's. Glassy ones have 0.15 to 0.4 of it, and some lie between.", "The hybrid's gaps of these glasses can miss those of real films by about 2 eV either way. Silica's is 9.9 eV against a measured 8.9 (Afanas'ev and Stesmans, 2000), and MgO's barriers on GaN are 2.3 eV for holes and 0.1 for electrons, against a measured 1.2 and 2.8 (Supardan and colleagues, 2019)."], "quench_ps": 14.4, "partly_crystallised": false, "density_g_cm3": 6.776, "optical_permittivity_zz": 3.999, "gap_ev": {"r2scan": 4.428, "hse06": 5.529, "dielectric_dependent_pbe0": 6.303, "dielectric_dependent_pbe0_with_vibrations": 6.068}, "cations": {"Ta": {"anions_around": 5.75, "median_bond_angstrom": 1.963}, "Y": {"anions_around": 7.188, "median_bond_angstrom": 2.342}}, "largest_force_left_ev_angstrom": 0.054, "structure_from_learned_potential": {"lattice_angstrom": [[10.966, 0.0, 0.0], [0.0, 10.966, 0.0], [0.0, 0.0, 10.966]], "sites_fractional": [["Ta", 0.4907, 0.7793, 0.9125], ["O", 0.6281, 0.9424, 0.6552], ["O", 0.7923, 0.2654, 0.7911], ["O", 0.942, 0.6122, 0.6654], ["Ta", 0.5908, 0.3386, 0.2471], ["Y", 0.2807, 0.5018, 0.9428], ["Y", 0.3051, 0.223, 0.1586], ["Y", 0.884, 0.4065, 0.6563], ["O", 0.5344, 0.5239, 0.2802], ["O", 0.9634, 0.4331, 0.1901], ["O", 0.1135, 0.9081, 0.9899], ["Y", 0.8295, 0.109, 0.1471], ["O", 0.4654, 0.0592, 0.4876], ["O", 0.6861, 0.1674, 0.985], ["O", 0.343, 0.28, 0.5609], ["Y", 0.5078, 0.7156, 0.2084], ["Y", 0.6763, 0.1748, 0.4803], ["O", 0.883, 0.9261, 0.2334], ["Ta", 0.331, 0.4778, 0.2876], ["O", 0.112, 0.1788, 0.4803], ["O", 0.6947, 0.9774, 0.4238], ["O", 0.7096, 0.2082, 0.2762], ["O", 0.8616, 0.2399, 0.5372], ["O", 0.5787, 0.2119, 0.6621], ["O", 0.4787, 0.5196, 0.6226], ["Ta", 0.8045, 0.8626, 0.3709], ["O", 0.7132, 0.7533, 0.2768], ["O", 0.8581, 0.4707, 0.9322], ["Y", 0.2688, 0.765, 0.4259], ["Ta", 0.9786, 0.5281, 0.0556], ["Ta", 0.0531, 0.253, 0.9061], ["O", 0.6096, 0.7169, 0.0399], ["O", 0.4378, 0.6094, 0.8693], ["O", 0.0933, 0.4134, 0.9496], ["Ta", 0.9822, 0.9275, 0.8756], ["Ta", 0.4202, 0.2275, 0.7292], ["O", 0.0579, 0.083, 0.8257], ["Ta", 0.0792, 0.7038, 0.7283], ["O", 0.3463, 0.3712, 0.7892], ["O", 0.1211, 0.8688, 0.7539], ["Ta", 0.5248, 0.8796, 0.5183], ["O", 0.3147, 0.5525, 0.4467], ["O", 0.7139, 0.5229, 0.6633], ["O", 0.2638, 0.1145, 0.3221], ["O", 0.3441, 0.4287, 0.1115], ["Y", 0.2639, 0.0117, 0.8795], ["Y", 0.7718, 0.7877, 0.6771], ["O", 0.8607, 0.9723, 0.9874], ["O", 0.3718, 0.0323, 0.0668], ["O", 0.4682, 0.1394, 0.8708], ["O", 0.6434, 0.9846, 0.1526], ["O", 0.6861, 0.3884, 0.1079], ["Y", 0.1893, 0.7764, 0.126], ["O", 0.1995, 0.197, 0.979], ["Y", 0.6833, 0.0777, 0.7918], ["Ta", 0.3028, 0.1174, 0.4929], ["O", 0.9318, 0.7629, 0.8362], ["O", 0.6028, 0.4075, 0.8654], ["O", 0.953, 0.9873, 0.4589], ["O", 0.6302, 0.3576, 0.4207], ["O", 0.508, 0.2161, 0.1365], ["O", 0.1921, 0.3779, 0.2922], ["O", 0.1346, 0.6128, 0.0372], ["O", 0.3946, 0.8052, 0.5842], ["O", 0.0392, 0.2964, 0.7367], ["Y", 0.7701, 0.8138, 0.0826], ["O", 0.3816, 0.869, 0.8248], ["Ta", 0.569, 0.5437, 0.7611], ["Ta", 0.5391, 0.0651, 0.0458], ["Ta", 0.0861, 0.0301, 0.3589], ["O", 0.0683, 0.4564, 0.5223], ["Ta", 0.7436, 0.3388, 0.9441], ["O", 0.152, 0.8884, 0.2862], ["O", 0.6239, 0.7109, 0.7898], ["O", 0.3129, 0.6537, 0.2417], ["Y", 0.0095, 0.3322, 0.3622], ["O", 0.4569, 0.8364, 0.3585], ["O", 0.0087, 0.1485, 0.255], ["Y", 0.6437, 0.5469, 0.4682], ["O", 0.8513, 0.5065, 0.443], ["O", 0.4214, 0.3235, 0.312], ["O", 0.2078, 0.971, 0.501], ["O", 0.3016, 0.1037, 0.6939], ["O", 0.9137, 0.2387, 0.0065], ["O", 0.3814, 0.7768, 0.0505], ["Ta", 0.9889, 0.6128, 0.4701], ["O", 0.5968, 0.9354, 0.9241], ["O", 0.0679, 0.6535, 0.3317], ["Y", 0.2625, 0.4615, 0.6104], ["O", 0.8827, 0.7614, 0.4931], ["O", 0.1285, 0.7039, 0.563], ["O", 0.191, 0.5859, 0.772], ["O", 0.8626, 0.9757, 0.733], ["O", 0.6437, 0.7469, 0.5171], ["Y", 0.9908, 0.1123, 0.6276], ["O", 0.9068, 0.6748, 0.0926]]}, "structure_after_r2scan": {"lattice_angstrom": [[10.552, 0.133, -0.183], [0.133, 10.802, -0.099], [-0.183, -0.099, 11.489]], "sites_fractional": [["Ta", 0.4907, 0.7668, 0.9292], ["O", 0.6195, 0.9291, 0.6588], ["O", 0.8419, 0.3024, 0.8175], ["O", 0.9427, 0.6166, 0.6587], ["Ta", 0.5979, 0.3284, 0.2584], ["Y", 0.2754, 0.4678, 0.9379], ["Y", 0.3003, 0.2227, 0.1508], ["Y", 0.8894, 0.394, 0.6454], ["O", 0.5405, 0.5161, 0.2785], ["O", 0.97, 0.4563, 0.182], ["O", 0.1295, 0.9027, 0.9708], ["Y", 0.8257, 0.1268, 0.1431], ["O", 0.4585, 0.0565, 0.4925], ["O", 0.6797, 0.1686, 0.9695], ["O", 0.3426, 0.2819, 0.5523], ["Y", 0.5178, 0.7154, 0.2137], ["Y", 0.6716, 0.1671, 0.4914], ["O", 0.8971, 0.9511, 0.2458], ["Ta", 0.3355, 0.4794, 0.2774], ["O", 0.1017, 0.185, 0.4646], ["O", 0.6848, 0.9667, 0.4328], ["O", 0.7174, 0.1961, 0.2968], ["O", 0.8526, 0.2098, 0.5738], ["O", 0.5812, 0.2048, 0.6673], ["O", 0.4604, 0.5337, 0.6505], ["Ta", 0.816, 0.875, 0.3761], ["O", 0.7284, 0.7672, 0.2742], ["O", 0.8196, 0.5107, 0.9735], ["Y", 0.2564, 0.7643, 0.4169], ["Ta", 0.9838, 0.5475, 0.054], ["Ta", 0.0347, 0.2707, 0.885], ["O", 0.6223, 0.7135, 0.0524], ["O", 0.4443, 0.5935, 0.8932], ["O", 0.0488, 0.4449, 0.915], ["Ta", 0.9782, 0.9265, 0.8754], ["Ta", 0.4085, 0.2176, 0.7131], ["O", 0.0505, 0.0889, 0.836], ["Ta", 0.0889, 0.7078, 0.7245], ["O", 0.345, 0.3648, 0.7743], ["O", 0.1117, 0.8828, 0.7334], ["Ta", 0.5172, 0.8729, 0.5208], ["O", 0.3521, 0.541, 0.4427], ["O", 0.7057, 0.51, 0.6656], ["O", 0.2564, 0.1136, 0.3097], ["O", 0.3528, 0.4242, 0.1137], ["Y", 0.2667, 0.0106, 0.8629], ["Y", 0.7665, 0.7678, 0.6775], ["O", 0.8667, 0.9749, 0.9912], ["O", 0.3622, 0.0491, 0.0464], ["O", 0.4559, 0.1249, 0.8503], ["O", 0.6482, 0.9932, 0.1428], ["O", 0.7063, 0.3578, 0.1267], ["Y", 0.1833, 0.7763, 0.115], ["O", 0.1979, 0.2521, 0.9658], ["Y", 0.6775, 0.0656, 0.7895], ["Ta", 0.2916, 0.1266, 0.472], ["O", 0.9489, 0.753, 0.8384], ["O", 0.6053, 0.3938, 0.8704], ["O", 0.9523, 0.9887, 0.4566], ["O", 0.6278, 0.3525, 0.4304], ["O", 0.5145, 0.2127, 0.137], ["O", 0.1917, 0.3851, 0.286], ["O", 0.1604, 0.5923, 0.0463], ["O", 0.3772, 0.8099, 0.5778], ["O", 0.0613, 0.2915, 0.7213], ["Y", 0.7794, 0.8237, 0.0929], ["O", 0.3707, 0.8443, 0.8338], ["Ta", 0.5736, 0.5367, 0.7763], ["Ta", 0.5399, 0.0703, 0.0326], ["Ta", 0.0704, 0.0302, 0.3398], ["O", 0.0719, 0.4496, 0.5201], ["Ta", 0.7534, 0.3499, 0.9624], ["O", 0.1496, 0.8894, 0.2722], ["O", 0.6304, 0.7015, 0.807], ["O", 0.3101, 0.6546, 0.2441], ["Y", 0.0074, 0.3487, 0.3486], ["O", 0.4552, 0.8271, 0.3638], ["O", 0.0073, 0.1659, 0.2458], ["Y", 0.5734, 0.5355, 0.4891], ["O", 0.8583, 0.4951, 0.433], ["O", 0.4228, 0.3111, 0.3076], ["O", 0.1983, 0.9747, 0.4801], ["O", 0.2736, 0.1047, 0.6769], ["O", 0.9164, 0.2511, 0.0149], ["O", 0.3896, 0.7849, 0.064], ["Ta", 0.982, 0.6111, 0.477], ["O", 0.5954, 0.9278, 0.9259], ["O", 0.0671, 0.6595, 0.3514], ["Y", 0.2615, 0.4736, 0.6072], ["O", 0.8762, 0.7658, 0.4978], ["O", 0.1466, 0.6811, 0.5685], ["O", 0.2011, 0.5901, 0.7809], ["O", 0.8579, 0.9641, 0.7395], ["O", 0.6306, 0.7271, 0.5276], ["Y", 0.0253, 0.0927, 0.6265], ["O", 0.9566, 0.7161, 0.0944]]}, "run_times": ["r²SCAN and HSE06 on the channel's crystal in our DFT code (4 atoms): 11 s on 16 vCPUs (Intel Xeon).", "melt, quench and vibrations of the glass with PET-MAD, 6 runs (96 atoms): 1,339 to 1,531 s each on 4 vCPUs (AMD EPYC).", "r²SCAN relaxation of the glass in our DFT code, 6 runs (96 atoms): 94 to 526 s each on 16 vCPUs (AMD EPYC, Intel Xeon).", "levels of the glass in our DFT code, once with HSE06 and twice with dielectric-dependent PBE0, 6 runs (96 atoms): 187 to 313 s each on 16 vCPUs (AMD EPYC, Intel Xeon).", "melt and quench of the insulator on the channel with PET-MAD, 10 runs (279 atoms): 1,312 to 1,697 s each on 16 vCPUs (AMD EPYC).", "r²SCAN relaxation of the stack in our DFT code, 10 runs (369 atoms): 405 to 625 s each on 16 vCPUs (AMD EPYC)."]}